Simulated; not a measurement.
{"formula": "Sr8MgMn6O20", "space_group": "P1", "property": "Bader charges", "method": {"name": "r²SCAN+U (U = 1.7 eV on Mn), with Bader's analysis of the density", "program": "our DFT code", "known_error": "In our tests on over 100 crystals, our DFT code's and VASP's mean charges of an element differed by 0.01 e in the median, and by about 0.3 e at most, in perchlorates, where our DFT code's match a calculation with all the electrons."}, "notes": ["Sites are numbered by element in the order of the structure's list, and are given only where an element's atoms differ by 0.05 e or more.", "A Bader charge is not an oxidation state: in a salt it's usually smaller, and in an alloy it also counts how the atoms share the space.", "Our own script averages the atoms' charges, and gives any maximum of the density on a bond between two like atoms of a non-metal or metalloid to those atoms.", "The remaining notes are on the crystal's structure and ground state.", "In our tests on oxides, the gap in r²SCAN with a U missed measured ones by 0.5 eV on average, and was about as often too wide as too narrow.", "r²SCAN+U can choose the wrong magnetic order, or give one to a crystal that really has none."], "values": {"mean_charges_e": {"Sr": 1.61, "Mg": 1.72, "Mn": 1.88, "O": -1.29}, "charges_of_unlike_sites_e": {"Sr1": 1.62, "Sr2": 1.6, "Sr3": 1.65, "Sr4": 1.55, "Sr5": 1.62, "Sr6": 1.62, "Sr7": 1.61, "Sr8": 1.64, "Mn1": 1.92, "Mn2": 1.94, "Mn3": 1.73, "Mn4": 1.79, "Mn5": 1.95, "Mn6": 1.92, "O1": -1.27, "O2": -1.26, "O3": -1.22, "O4": -1.31, "O5": -1.4, "O6": -1.31, "O7": -1.23, "O8": -1.26, "O9": -1.44, "O10": -1.34, "O11": -1.3, "O12": -1.24, "O13": -1.29, "O14": -1.21, "O15": -1.26, "O16": -1.33, "O17": -1.26, "O18": -1.43, "O19": -1.29, "O20": -1.24}, "mean_basin_volumes_Å3": {"Sr": 16.4, "Mg": 4.8, "Mn": 7.2, "O": 13.6}}, "structure": {"cell": {"a": 5.49, "b": 6.703, "c": 13.4, "alpha": 88.83, "beta": 89.27, "gamma": 66.21}, "sites": [["Sr", "1a", 0, 0, 0], ["Sr", "1a", 0.0038, 0.9513, 0.2994], ["Sr", "1a", 0.2326, 0.5037, 0.5331], ["Sr", "1a", 0.2986, 0.4147, 0.9623], ["Sr", "1a", 0.4734, 0.0223, 0.7739], ["Sr", "1a", 0.5196, 0.9182, 0.5095], ["Sr", "1a", 0.7375, 0.5189, 0.2899], ["Sr", "1a", 0.761, 0.4501, 0.7537], ["Mg", "1a", 0.2277, 0.5306, 0.1675], ["Mn", "1a", 0.1257, 0.7232, 0.7865], ["Mn", "1a", 0.3728, 0.2368, 0.3071], ["Mn", "1a", 0.5148, 0.9794, 0.1495], ["Mn", "1a", 0.6482, 0.6878, 0.9867], ["Mn", "1a", 0.8598, 0.2391, 0.4949], ["Mn", "1a", 0.9906, 0.9775, 0.6393], ["O", "1a", 0.0248, 0.9093, 0.5014], ["O", "1a", 0.1079, 0.2219, 0.3956], ["O", "1a", 0.1088, 0.2003, 0.6006], ["O", "1a", 0.1714, 0.2357, 0.1876], ["O", "1a", 0.2184, 0.5476, 0.3125], ["O", "1a", 0.2724, 0.4209, 0.7846], ["O", "1a", 0.3293, 0.7612, 0.672], ["O", "1a", 0.3731, 0.7345, 0.8736], ["O", "1a", 0.3935, 0.6808, 0.0857], ["O", "1a", 0.4861, 0.0212, 0.008], ["O", "1a", 0.5135, 0.922, 0.2938], ["O", "1a", 0.6102, 0.2112, 0.4086], ["O", "1a", 0.6106, 0.2479, 0.209], ["O", "1a", 0.6549, 0.1989, 0.6063], ["O", "1a", 0.7117, 0.5329, 0.4881], ["O", "1a", 0.8058, 0.3904, 0.9605], ["O", "1a", 0.8652, 0.762, 0.6755], ["O", "1a", 0.8661, 0.7607, 0.1358], ["O", "1a", 0.8849, 0.7428, 0.8911], ["O", "1a", 0.9626, 0.0453, 0.776]], "relaxed_in": "r²SCAN+U (U = 1.7 eV on Mn)", "starting_structure": "a calculated one from the Materials Project"}, "ground_state": {"method": "r²SCAN+U", "program": "our DFT code", "energy_above_hull_meV_per_atom": 72, "magnetic_order": "antiferromagnetic"}, "run_times": {"this_property": ["Our DFT code, r²SCAN+U single point with Bader charges (70 atoms, 60 k-points, spin-polarised): 17 min on 16 vCPUs (AMD EPYC)."]}}